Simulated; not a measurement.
{"formula": "Sc2RhGa5", "space_group": "I4/mmm", "property": "electric field gradients and quadrupole couplings", "method": {"name": "r²SCAN", "program": "dft", "known_error": "In our tests on 74 crystals, 83 quadrupole couplings of various elements lay typically 10% from the measured ones, and within 25% four times in five, though small ones can be far off."}, "notes": ["The gradients are for atoms at rest. Vzz is the tensor's principal value of largest size. A coupling is the size of eQVzz/h, for the isotope's tabulated quadrupole moment Q (Stone, IAEA, INDC(NDS)-0833, 2021). A site's number counts its element's sites in the structure's order."], "caution": "Some of these results are doubtful; see the notes after them.", "values": {"sites": {"Sc": {"Vzz_1e21_V_per_m2": -1.63, "asymmetry": 0.01, "isotope": "45Sc", "quadrupole_coupling_size_MHz": 8.68, "highest_NQR_line_MHz": 1.86}, "Rh": {"Vzz_1e21_V_per_m2": null}, "Ga1": {"Vzz_1e21_V_per_m2": 5.19, "asymmetry": 0.0, "Vzz_axis": "along c", "isotope": "69Ga", "quadrupole_coupling_size_MHz": 21.4, "highest_NQR_line_MHz": 10.7}, "Ga2": {"Vzz_1e21_V_per_m2": 5.72, "asymmetry": 0.51, "Vzz_axis": "at 47° to its shortest bond (to Ga)", "isotope": "69Ga", "quadrupole_coupling_size_MHz": 23.7, "highest_NQR_line_MHz": 12.3}}}, "structure": {"cell": {"a": 5.654, "c": 8.139}, "sites": [["Sc", "4c", 0, 0.5, 0], ["Rh", "2a", 0, 0, 0], ["Ga", "2b", 0, 0, 0.5], ["Ga", "8f", 0.25, 0.25, 0.25]], "relaxed_in": "r²SCAN", "starting_structure": "a calculated one from the Alexandria database"}, "ground_state": {"method": "r²SCAN", "program": "dft", "energy_above_hull_meV_per_atom": 111, "magnetic_order": "none"}, "notes_on_the_results": {"notes": ["In 10²¹ V/m², Vzz comes out as −0.3 (asymmetry 0.00) at Rh. That isn't given as a value, since it changes much with the k-points.", "By Löwdin's projections, Ga1's p orbital along the axis of Vzz holds 0.61 electrons, and the two across it 0.77 each on average; Ga2's p orbital along the axis of Vzz holds 0.63 electrons, and the two across it 0.80 each on average. These counts move charge from anions to cations, so they compare only between sites with like neighbours, and to about 0.03 electron. In our tests an imbalance of under 0.2 electron followed the gradient poorly.", "At Sc, a coarser mesh of k-points may change the gradient by up to a quarter, or by 0.04 × 10²¹ V/m² where it is small."]}, "run_times": {"this_property": ["r²SCAN single point with electric field gradients (8 atoms, 15×15×15 k-mesh): 12 s on 16 vCPUs (AMD EPYC).", "r²SCAN single point with electric field gradients (8 atoms, 11×11×11 k-mesh): 20 s on 4 vCPUs (AMD EPYC).", "r²SCAN single point (8 atoms, 9×9×9 k-mesh): 21 s on 4 vCPUs (AMD EPYC).", "Together these used 5.9 vCPU-minutes."]}}